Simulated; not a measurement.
{"formula": "AgPd4O8", "space_group": "R-3m", "property": "Bader charges", "method": {"name": "r²SCAN, with Bader's analysis of the density", "program": "our DFT code", "known_error": "In our tests on over 100 crystals, our DFT code's and VASP's mean charges of an element differed by 0.01 e in the median, and by about 0.3 e at most, in perchlorates, where our DFT code's match a calculation with all the electrons."}, "notes": ["Sites are numbered by element in the order of the structure's list, and are given only where an element's atoms differ by 0.05 e or more.", "A Bader charge is not an oxidation state: in a salt it's usually smaller, and in an alloy it also counts how the atoms share the space.", "Our own script averages the atoms' charges, and gives any maximum of the density on a bond between two like atoms of a non-metal or metalloid to those atoms.", "Electrons between the atoms, as in an electride, count as an atom's unless the density has a maximum there.", "The remaining notes are on the crystal's structure and ground state.", "Without a U, r²SCAN can turn an insulating oxide or halide with moments into a metal.", "r²SCAN can give a metal moments that are too large, or that the real one lacks, and can choose the wrong order."], "caution": "The crystal's structure or ground state is in some doubt; see the notes after the results.", "values": {"mean_charges_e": {"Ag": 0.84, "Pd": 1.41, "O": -0.81}, "charges_of_unlike_sites_e": {"Pd1": 1.24, "Pd2": 1.46, "O1": -0.76, "O2": -0.82}, "mean_basin_volumes_Å3": {"Ag": 20.1, "Pd": 11.9, "O": 13.0}}, "structure": {"cell": {"a": 6.13, "c": 16.773}, "sites": [["Ag", "3a", 0, 0, 0], ["Pd", "3b", 0, 0, 0.5], ["Pd", "9d", 0.5, 0, 0.5], ["O", "6c", 0, 0, 0.2253], ["O", "18h", 0.1582, 0.8418, 0.1054]], "relaxed_in": "r²SCAN", "starting_structure": "a calculated one from the Alexandria database"}, "ground_state": {"method": "r²SCAN", "program": "our DFT code", "energy_above_hull_meV_per_atom": 87, "magnetic_order": "ferromagnetic"}, "notes_on_the_results": {"notes": ["The basins leave out 6% of the cell, where the density is under 0.001 electrons per bohr³.", "The remaining notes are on the crystal's structure and ground state.", "The Pd ions lie on a symmetry axis and, by a rough count from the net moment, may have their d level partly filled. Uniform strains that split it led to no clearly lower state, but no run started from a Jahn–Teller distortion that alternates from ion to ion. So r²SCAN could have missed a gap that needs such a distortion, or an order of the orbitals or charges.", "The ground state's Fermi level lies about 0.7 eV above a gap of about 0.5 eV, with 1 electron between them for every 13 atoms."]}, "run_times": {"this_property": ["Our DFT code, r²SCAN single point with Bader charges (13 atoms, 8×8×8 k-mesh, spin-polarised): 26 s on 16 vCPUs (AMD EPYC)."]}}